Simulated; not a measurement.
{"formula": "Cr2O3", "space_group": "R-3c", "property": "the electronic and static permittivities, Born charges and optical vibrations at Γ", "method": {"name": "the dielectric response, starting from the crystal as relaxed in r²SCAN+D3", "program": "our DFT code", "run_in": "PBEsol+U", "as_run": ["Perturbation theory here doesn't take r²SCAN+D3 with spin, so the crystal was relaxed again in PBEsol+U, with a U of 2.8 eV on Cr. Its cell is then 1.0% larger, and its gap on the k-mesh is 2.66 eV."], "in_general": "Perturbation theory gives the electronic permittivity and Born charges, without dispersion corrections. Where it can't take the ground state's functional, the crystal is relaxed in another. Harmonic vibrations give the ions' part. Against measurements, r²SCAN's electronic permittivity was typically 5% off (HSE06's 2%), at worst 31% high or 66% low, and the top frequency 3%. Across 120 crystals, r²SCAN's static permittivity was typically 4% off below 20, and 21% above. Our DFT code gives the electrons' response and force constants. A repeat uses VASP. Our own scripts take slopes where VASP gives only forces or Berry phases, impose symmetry and sum rules, find the modes, and apply Gonze and Lee's formulas.", "caveats": ["In our tests on other crystals, without a U, PBEsol's electronic permittivity was typically 10% above measurement, and more at narrow gaps."]}, "notes": ["Our DFT code calculated the response to a field and the vibrations at Γ by perturbation theory in PBEsol+U, for the relaxed crystal, in its magnetic order."], "values": {"electronic_permittivity": 6.67, "static_permittivity": 11.2, "refractive_index": 2.582, "birefringence": 0.07, "lowest_optical_vibration_at_Γ_in_cm⁻¹": 257, "highest_vibration_at_Γ_without_the_longitudinal_shift_in_cm⁻¹": 658, "highest_vibration_at_Γ_with_the_longitudinal_shift_in_cm⁻¹": 710}, "structure": {"cell": {"a": 4.931, "c": 13.612}, "sites": [["Cr", "12c", 0, 0, 0.1532], ["O", "18e", 0.3078, 0, 0.25]], "relaxed_in": "r²SCAN+D3", "starting_structure": "a measured one from the Crystallography Open Database"}, "notes_on_the_results": {"notes": ["Perturbation theory here doesn't take r²SCAN+D3 with spin, so the crystal was relaxed again in PBEsol+U, with a U of 2.8 eV on Cr. Its cell is then 1.0% larger, and its gap on the k-mesh is 2.66 eV. In our tests on other crystals, without a U, PBEsol's electronic permittivity was typically 10% above measurement, and more at narrow gaps.", "Electronic permittivity ε∞, with the ions held: 6.55 in the plane of a and b and 6.91 along c, with a mean of 6.67. Well below the gap and above the vibrations, the mean gives a refractive index of 2.582, and the birefringence is 0.070, with the higher index for a field along c.", "Born charges in e, as means over directions: Cr +3.06, O −2.04 (principal values −2.81, −2.34 and −0.97).", "Static permittivity, with the ions free and the cell held: 10.6 in the plane of a and b and 12.4 along c, with a mean of 11.2. Of the 4.51 that the ions add to the mean, 2.01 comes from the vibration at 532 cm⁻¹ (kinetic energy 80% O and 20% Cr), 1.50 from that at 530 cm⁻¹ (82% O and 18% Cr) and 0.64 from that at 609 cm⁻¹ (89% O and 11% Cr). The lowest vibration that adds 0.1 or more is at 403 cm⁻¹ (87% O and 13% Cr), and adds 0.33. The polar vibrations' mean frequency, weighted by what each adds and taken over inverse squares, is 525 cm⁻¹.", "Optical vibrations at Γ, without the longitudinal shift, run from 257 to 658 cm⁻¹, and number 27. The lowest one's kinetic energy is 94% Cr, and the highest one's 100% O. With the field that a long polar wave brings, the highest frequency in any direction is 710 cm⁻¹, and that vibration's kinetic energy is 72% O and 28% Cr."]}, "run_times": {"this_calculation": ["Our DFT code, PBEsol+U single point, 2 runs (10 atoms, spin-polarised): 11 s (100 k-points) and 22 s (432 k-points) on 4 vCPUs (Intel Xeon).", "Our DFT code, PBEsol+U relaxation (10 atoms, 100 k-points, spin-polarised, 5 steps): 23 s on 4 vCPUs (Intel Xeon).", "Our DFT code, PBEsol+U single point with band energies, 3 runs (10 atoms, 432 k-points, spin-polarised): from 32 s (bands at 31 k-points) to 34 s (bands at 41 k-points) on 4 vCPUs (Intel Xeon), summing to 99 s.", "Our DFT code, PBEsol+U DFPT Γ-point phonons, permittivity and Born charges with their ground state (10 atoms, 196 k-points, spin-polarised): 7.5 min on 16 vCPUs (Intel Xeon).", "Together these used 2.2 vCPU-hours."]}}